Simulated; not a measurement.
{"formula": "NaInGe2Cl8", "space_group": "P-1", "property": "relaxed structure and formation energy", "method": {"name": "r²SCAN+rVV10", "program": "dft", "known_error": "On layered crystals in our tests, it missed measured formation enthalpies by 0.08 eV per atom and volumes by 1.9% on average. Its competing phases and elements may have used any of our builds. Put on one zero, their energies agreed within 0.13 meV per atom in nine of ten, but about one magnetic run in fifty ended in another state."}, "notes": ["The hull is built from a list of measured and predicted phases of these elements, in the same method. Most of those were relaxed by a learned potential and then loosely by DFT, which in a few left the potential's cell as it was.", "A label such as Cl1 counts that element's sites, in the structure's order.", "The formation energy is relative to bcc Na, fcc In, diamond Ge and Cl₂ molecules.", "Our list of phases has no other structure of this formula, so none was compared.", "The gap of a halide in r²SCAN+rVV10 is typically 25 to 35% too narrow, by our tests."], "values": {"formation_energy_eV_per_atom": -1.287, "energy_above_hull_meV_per_atom": 40, "cohesive_energy_eV_per_atom": 3.15, "band_gap_eV": 3.14, "gap_is_direct": false, "least_direct_gap_eV": 3.18, "density_g_per_cm3": 2.99, "volume_Å3_per_atom": 26.25, "magnetic_order": "none", "dimensions_of_bonding": 2, "is_polar": false, "nearest_neighbours_Å": {"Ge–Cl": 2.29, "In–Cl": 2.45, "Na–Cl": 2.73}, "neighbours": {"Na": "6 Cl (2 at 2.73, 2 at 2.79 and 2 at 2.88 Å) [NaCl₆ octahedron, angles 78 to 102°]", "In": "6 Cl (2 at 2.45, 2 at 2.56 and 2 at 2.60 Å) [InCl₆ octahedron, angles 87 to 93°]", "Ge": "5 Cl (3 at 2.29 to 2.49 and 2 at 3.11 to 3.12 Å) [GeCl₃ trigonal pyramid; 1 more Cl at 3.42 Å]", "Cl1": "1 In at 2.45 Å, 1 Na at 2.73 Å and 1 Ge at 3.12 Å", "Cl2": "1 Ge at 2.44 Å and 1 In at 2.56 Å (Ge–Cl–In 135°)", "Cl3": "2 Ge at 2.29 and 3.11 Å and 1 Na at 2.88 Å", "Cl4": "1 Ge at 2.49 Å, 1 In at 2.60 Å and 1 Na at 2.79 Å"}, "shortest_distances_of_other_pairs_Å": {"Na–In": 3.93}, "lowest_mixture_of_other_formulas": [{"formula": "GeCl4", "space_group": "P2_1/c", "share_of_atoms": 0.417, "formation_energy_eV_per_atom": -1.155, "structure_is_from": "the Materials Project"}, {"formula": "Na3InCl6", "space_group": "P-31c", "share_of_atoms": 0.278, "formation_energy_eV_per_atom": -1.877, "structure_is_from": "the Materials Project"}, {"formula": "InCl3", "space_group": "C2/m", "share_of_atoms": 0.222, "formation_energy_eV_per_atom": -1.461, "structure_is_by_analogy": true}, {"formula": "Ge", "share_of_atoms": 0.083}], "energy_above_that_mixture_meV_per_atom": 40}, "structure": {"cell": {"a": 5.904, "b": 6.812, "c": 7.87, "alpha": 92.45, "beta": 93.87, "gamma": 92.82}, "sites": [["Na", "1a", 0, 0, 0], ["In", "1b", 0, 0, 0.5], ["Ge", "2i", 0.4806, 0.5741, 0.2529], ["Cl", "2i", 0.2142, 0.1733, 0.2908], ["Cl", "2i", 0.2156, 0.6866, 0.4567], ["Cl", "2i", 0.259, 0.6528, 0.018], ["Cl", "2i", 0.2936, 0.1079, 0.7522]], "relaxed_in": "r²SCAN+rVV10", "before_relaxation": {"source": "a calculated one from the Alexandria database", "space_group": "P-1", "cell": {"a": 6.148, "b": 6.942, "c": 8.145, "alpha": 93, "beta": 91.78, "gamma": 92.88}, "sites": [["Na", "1a", 0, 0, 0], ["In", "1b", 0, 0, 0.5], ["Ge", "2i", 0.4713, 0.5722, 0.251], ["Cl", "2i", 0.2008, 0.1673, 0.2882], ["Cl", "2i", 0.2326, 0.6948, 0.4643], ["Cl", "2i", 0.2728, 0.6646, 0.0251], ["Cl", "2i", 0.274, 0.1305, 0.7436]]}}, "notes_on_the_results": {"notes": ["DFT reaches this structure both by itself and after a learned potential has taken the relaxation's first steps. No distortion of lower symmetry was looked for, except any that an order of spins or orbitals brings, so the crystal may be unstable against one.", "Through its 6 Cl, Na shares edges with 2 In, and corners with 8 Ge. Through its 6 Cl, In shares edges with 2 Na, and corners with 6 Ge. Through its 5 Cl, Ge shares an edge with 1 Ge, and corners with 4 Na and 3 In.", "The strongest bonds, judged by their lengths, form layers, and the shortest contact between those is Ge–Cl at 3.11 Å.", "No moments survive from a start with parallel spins.", "The band gap is indirect, from a point near k = (0.26, 0.27, −0.47) to the zone-boundary point k = (0.5, 0, 0). The least direct gap lies at a point near k = (0.3, 0.26, −0.51). Here k is in the reciprocal axes of the conventional cell."]}, "run_times": {"relaxation_and_ground_state": ["The learned potential PET-MAD, first guess at the structure, which DFT may not use (12 atoms): 12 s on 4 vCPUs (Intel Xeon).", "r²SCAN+rVV10 single point, 2 runs (12 atoms, 32 k-points, spin-polarised): 8 to 10 s each on 16 vCPUs (Intel Xeon).", "r²SCAN+rVV10 relaxation, 3 runs (12 atoms): from 11 s (24 k-points, 8 steps) to 15 s (126 k-points, 2 steps) on 16 vCPUs (Intel Xeon), summing to 41 s.", "r²SCAN+rVV10 single point with band energies, 3 runs (12 atoms, 32 k-points): from 7 s (bands at 30 k-points) to 18 s (bands at 90 k-points) on 16 vCPUs, summing to 42 s.", "Together these used 28 vCPU-minutes."]}}